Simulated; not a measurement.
{"formula": "CuTiF6", "space_group": "C2/c", "property": "relaxed structure and formation energy", "method": {"name": "r²SCAN", "program": "dft", "known_error": "On oxides and halides in our tests, it missed measured formation enthalpies by 0.07 eV per atom and volumes by 1% on average. Its competing phases and elements may have used any of our builds. Put on one zero, their energies agreed within 0.13 meV per atom in nine of ten, but about one magnetic run in fifty ended in another state."}, "notes": ["A learned potential took the relaxation's first steps, and DFT finished it. No distortion of lower symmetry was looked for, except any that an order of spins or orbitals brings, so the crystal may be unstable against one.", "The hull is built from a list of measured and predicted phases of these elements, in the same method. Most of those were relaxed by a learned potential and then loosely by DFT, which in a few left the potential's cell as it was.", "In our tests the cohesive energies of 22 transition metals missed by 0.4 eV per atom on average, and a compound carries its elements' errors in proportion.", "A label such as F1 counts that element's sites, in the structure's order.", "The formation energy is relative to fcc Cu, ω-Ti (lower in r²SCAN than its usual form) and F₂ molecules.", "r²SCAN can choose the wrong magnetic order, or give one to a crystal that really has none."], "caution": "Some of these results are doubtful; see the notes after them.", "values": {"formation_energy_eV_per_atom": -2.965, "energy_above_hull_meV_per_atom": 10, "cohesive_energy_eV_per_atom": 4.7, "band_gap_eV": 1.22, "gap_is_direct": false, "least_direct_gap_eV": 1.28, "density_g_per_cm3": 3.86, "volume_Å3_per_atom": 12.11, "magnetic_order": "antiferromagnetic", "kind_of_order_is_decided_in_this_method": false, "net_moment_μB_per_formula_unit": 0.0, "dimensions_of_bonding": 3, "is_polar": false, "nearest_neighbours_Å": {"Ti–F": 1.83, "Cu–F": 1.92}, "neighbours": {"Cu": "6 F (2 at 1.92, 2 at 1.93 and 2 at 2.22 Å) [CuF₆ octahedron, uneven bonds, angles 85 to 102°]", "Ti": "6 F (2 at 1.83 and 4 at 1.90 Å) [TiF₆ octahedron]", "F1": "1 Ti at 1.90 Å and 1 Cu at 1.92 Å (Ti–F–Cu 141°)", "F2": "1 Ti at 1.83 Å and 1 Cu at 2.22 Å (Ti–F–Cu 141°)", "F3": "1 Ti at 1.90 Å and 1 Cu at 1.93 Å (Ti–F–Cu 137°)"}, "shortest_distances_of_other_pairs_Å": {"Cu–Ti": 3.57}, "lowest_mixture_of_other_formulas": [{"formula": "TiF4", "space_group": "Pnma", "share_of_atoms": 0.625, "formation_energy_eV_per_atom": -3.623, "structure_is_from": "the Materials Project"}, {"formula": "CuF2", "space_group": "P2_1/c", "share_of_atoms": 0.375, "formation_energy_eV_per_atom": -1.833, "structure_is_from": "the Materials Project"}], "energy_above_that_mixture_meV_per_atom": -13}, "structure": {"cell": {"a": 4.962, "b": 8.457, "c": 9.263, "beta": 94.75}, "sites": [["Cu", "4e", 0, 0.3263, 0.25], ["Ti", "4a", 0, 0, 0], ["F", "8f", 0.1273, 0.1626, 0.3814], ["F", "8f", 0.1573, 0.1466, 0.8879], ["F", "8f", 0.1767, 0.484, 0.3759]], "relaxed_in": "r²SCAN", "before_relaxation": {"source": "a calculated one from the Alexandria database", "space_group": "P-31c", "cell": {"a": 5.014, "c": 9.276}, "sites": [["Cu", "2c", "1/3", "2/3", 0.25], ["Ti", "2b", 0, 0, 0], ["F", "12i", 0.0319, 0.3227, 0.1187]]}}, "notes_on_the_results": {"notes": ["The lowest orders lie so close that the rougher and the final runs rank them differently, so the kind of order isn't decided.", "The crystal's relaxation began in space group P-31c with 16 atoms in the primitive cell, and didn't keep that symmetry.", "Through its 6 F, Cu shares corners with 6 Ti. Through its 6 F, Ti shares corners with 6 Cu.", "The crystal lies 10 meV per atom above another structure of this formula, one from the Materials Project in space group P-1. That structure has a formation energy of −2.975 eV per atom and 12.6 Å³ per atom, and is listed with 8 atoms in its primitive cell. On its own mesh of k-points, that structure's gap is 0.8 eV in r²SCAN (a full calculation may find another magnetic order, and a gap that differs by about 1 eV).", "Against the structure on which the magnetic orders were first compared, the lowest one's relaxation strains the crystal by up to 5.2% and shifts atoms by up to 0.11 Å.", "The band gap is indirect, from the zone-boundary point k = (0.5, 0.5, 0) to the zone-boundary point k = (0, 0, 0.5). The least direct gap lies at a point near k = (0.35, 0, 0.38). Here k is in the reciprocal axes of the conventional cell.", "Without a U, the gap in r²SCAN of a compound with moments on an open d shell can be several times too narrow."]}, "run_times": {"relaxation_and_ground_state": ["The learned potential PET-MAD, first guess at the structure, which DFT may not use (16 atoms): 14 s on 4 vCPUs (AMD EPYC).", "r²SCAN single point, 7 runs (16 atoms): from 7 s (144 k-points, light settings) to 14 s (75 k-points, spin-polarised, light settings) on 4 vCPUs (AMD EPYC), summing to 78 s.", "r²SCAN single point, 18 runs (spin-polarised): from 10 s (16 atoms, 144 k-points, light settings) to 44 s (32 atoms, 128 k-points) on 16 vCPUs (AMD EPYC), summing to 6.2 min.", "r²SCAN relaxation, 4 runs (spin-polarised): from 14 s (16 atoms, 256 k-points, 5 steps) to 47 s (32 atoms, 54 k-points, 8 steps) on 16 vCPUs (AMD EPYC), summing to 2.0 min.", "r²SCAN single point (16 atoms, 144 k-points, spin-polarised, light settings): 21 s on 16 vCPUs (AMD EPYC).", "r²SCAN single point with band energies, 2 runs (16 atoms, 192 k-points, spin-polarised): 27 s (bands at 109 k-points) and 29 s (bands at 34 k-points) on 16 vCPUs.", "Together these used 2.6 vCPU-hours."]}}